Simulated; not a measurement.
{"step": "CH2CCH* → CH2C* + CH*", "face": "RuAl(110)", "about": "Part of a network of reactions for the thermal atomic layer deposition of RuAl on itself. The slab was cut from the crystal at rev-vdW-DF2's lattice (a = 2.993 Å), and is 6.3 Å thick, with its lowest 50% of atoms held and Al and Ru outermost. In rev-vdW-DF2 its surface energy is 42% above that of the lowest face that was tried, (100), at chemical potentials midway between those of the film's equilibria with its two neighbouring solids. In rev-vdW-DF2's tests of this slab with Cl, CO and an adatom, a finer k-mesh than the energies' moved an energy of adsorption by up to 0.007 eV (0.4%), a wider cell (where the site was the same) by 0.01 eV (0.6%), and more held layers by 0.05 eV (2.7%), where the percentages are of those energies' mean size. The clean slab has no moment in rev-vdW-DF2, but r²SCAN+rVV10 has a magnetic state that is 1 meV an atom lower, which isn't used.", "method": "Plane-wave PAW DFT in our DFT code. rev-vdW-DF2 made the structures and vibrations, from starts that learned potentials proposed, and r²SCAN+rVV10, optB88-vdW and RPBE are single points on those structures. optB88-vdW is close kin to rev-vdW-DF2, so their agreement shows little, and RPBE has no dispersion, so it binds large fragments too weakly. A star marks what is adsorbed. Each fragment is alone in its cell on a clean face, where a film that grows is crowded and rough. Energies are electronic, with no zero-point energy unless they say so. The slab is Al32Ru32, with its lowest 32 atoms held, in a cell of 1.01 nm² by 22.5 Å, with a dipole correction. Its k-mesh is 2×2 shifted for structures and 3×3 for energies, which are extrapolated from a Gaussian smearing of 0.2 eV. Each energy had a search for lower electronic states. rev-vdW-DF2's also tested for a magnet, and the other methods have spin only where it found one. Wavenumbers are with the slab held still, so by the reduced mass the stretch of a bond to one of its atoms is too low, by up to about half where that atom is much the lighter. Reactants and products are each at their lowest found, and apart, from runs that aren't among those timed here. Atoms count as bonded within 1.22 times the sum of their covalent radii plus 0.1 Å, and hollows of different stacking aren't told apart.", "search": "The learned potential PET-MAD began 18 scans and 40 guesses with the bonds half made, and refined the lowest, which it also tried at 24 other places. Another learned potential climbed from 32 copies of the lowest tops. DFT tried 4 of the lowest paths, and a lower one may exist. Moves between sites and conformers are taken to be faster than the step. One calculator jumped between all these structures, which is the likely cause of any warning on its trajectory's energy.", "known_errors": ["Against 15 barriers of small molecules on Ru, Rh, Ir and NiAl, derived from measurements (three are those of functionals that match molecular beams, one of them RPBE), the mean absolute error was 0.41 eV (46% of the mean size) in rev-vdW-DF2, 0.50 (55%) in r²SCAN+rVV10, 0.35 (39%) in optB88-vdW and 0.16 (18%) in RPBE. On average rev-vdW-DF2 put the 7 from the gas 0.56 eV (77%) too low, the 5 splittings on the surface 0.29 eV (31%) too low and the 3 recombinations 0.28 eV (22%) too high. In rev-vdW-DF2, 29 differences between them of over 0.2 eV (0.87 on average) were 58% off, and 86% had the right sign. So rev-vdW-DF2 missed our pass mark (0.2 eV and 25%, with differences under 50% off and 85% right in sign). RPBE met it. Trends between faces are barely tested. No measured case had a halogen, a precursor or a large ligand, or was on Mo or a silicide.", "A random 162 steps were searched again on PET-MAD alone, about three times as hard and from another seed. In rev-vdW-DF2 its top was over 0.1 eV lower (about 14% of a typical barrier) in 24, and that much higher in 11. Only 10 of the lower ones were converged saddles that lead to the products, and those were at most 0.5 eV lower.", "As a test of the program alone, VASP made r²SCAN+rVV10 single points on the same structures for 1099 steps of smaller fragments without spin. Its barriers differed from our DFT code's by a mean 0.004 eV (0.6% of their mean size), and by at most 0.03."], "outcome": "The top is a saddle that was converged on DFT's forces, with a negative curvature along its mode. DFT relaxations from its two sides gave the structures before and after it. Those could stop at 0.05 eV/Å, so either may be a shelf and no true minimum.", "top_above_the_reactants_eV": {"rev-vdW-DF2": 0.94, "r²SCAN+rVV10": 0.91, "optB88-vdW": 0.91, "RPBE": 0.99, "range": "0.08 eV, 9% of their mean size (0.03 eV without RPBE)"}, "reaction_energy_eV": {"rev-vdW-DF2": -0.42, "r²SCAN+rVV10": -0.57, "optB88-vdW": -0.36, "RPBE": -0.4, "range": "0.21 eV, 48% of their mean size (0.21 eV without RPBE)", "signs": "agree"}, "rates": {"about": "By transition-state theory, at kT/h over the highest in free energy of the top and the two sides, with no tunnelling, diffusion or count of equivalent paths. Where two fragments meet, a constant is per site, and is to be multiplied by both coverages. The adsorbate's atoms vibrate harmonically on a rigid slab, with imaginary modes and those under 50 cm⁻¹ raised to that, which understates the entropy of what is loosely bound.", "°C": [200, 300, 400], "forward": {"rev-vdW-DF2_zero_point_change_to_the_top_eV": -0.07, "rev-vdW-DF2_prefactor_over_the_top_at_300_°C_per_s": "6.7e+12", "log10_rate_constant_per_s": {"rev-vdW-DF2": [3.5, 5.2, 6.4], "r²SCAN+rVV10": [3.9, 5.5, 6.6], "optB88-vdW": [3.8, 5.4, 6.6], "RPBE": [3.0, 4.7, 6.0], "range": [0.9, 0.8, 0.6], "range_without_RPBE": [0.4, 0.3, 0.2]}}, "backward": {"rev-vdW-DF2_zero_point_change_to_the_top_eV": 0.01, "rev-vdW-DF2_prefactor_over_the_top_at_300_°C_per_s": "1.4e+12", "log10_rate_constant_per_s": {"rev-vdW-DF2": [-2.4, 0.1, 1.9], "r²SCAN+rVV10": [-3.7, -0.9, 1.0], "optB88-vdW": [-1.6, 0.8, 2.5], "RPBE": [-2.8, -0.2, 1.6], "range": [2.1, 1.7, 1.5], "range_without_RPBE": [2.1, 1.7, 1.5]}}}, "in_rev-vdW-DF2": {"apart": {"CH2CCH*": "C to 2 Al and 1 Ru (×2); C to 1 Ru", "CH*": "C to 2 Al and 2 Ru", "CH2C*": "C to 2 Al and 2 Ru; C to 1 Ru"}, "along_the_path": {"before": {"eV_against_the_top_on_the_structures_mesh": -0.02, "parting_C1–C3_Å": 1.65, "bonded": "C to 1 Al and 2 Ru (×2); C to 1 Ru"}, "top": {"eV_against_the_top_on_the_structures_mesh": 0.0, "parting_C1–C3_Å": 1.88, "bonded": "C to 1 Al and 2 Ru (×2); C to 1 Ru"}, "after": {"eV_against_the_top_on_the_structures_mesh": -1.42, "parting_C1–C3_Å": 3.92, "bonded": "C to 2 Al and 2 Ru; C to 1 Al and 2 Ru; C to 1 Ru"}}, "at_the_top": {"bonds_to_the_slab_Å": {"C1–Al(s)": [1.93], "C1–Ru(s)": [2.15, 2.17], "C3–Al(s)": [1.96], "C3–Ru(s)": [2.15, 2.26], "C4–Ru(s)": [2.27]}, "own_bonds_Å": {"C1–H2": 1.1, "C1–C3": 1.88, "C3–C4": 1.41, "C4–H5": 1.1, "C4–H6": 1.09}, "bader_charge_e": -1.35, "bader_charges_e": {"C1": -0.74, "H2": 0.08, "C3": -0.64, "C4": -0.12, "H5": 0.03, "H6": 0.04}, "work_function_eV": {"clean": 4.91, "with_it": 4.69}, "d_band_centre_of_the_bonded_atoms_when_clean_eV": -0.83, "largest_move_of_a_slab_atom_Å": 0.41, "wavenumbers_cm-1": "188i 183 225 283 376 427 485 568 617 640 862 901 985 1255 1418 2993 3021 3071", "structure_Å": "C1 0.00 0.00 1.27; H2 0.20 -0.13 2.34; C3 -1.50 1.13 1.31; C4 -2.50 0.72 2.22; H5 -2.37 -0.22 2.78; H6 -3.13 1.46 2.71; Al(s) -0.80 0.53 -0.41; Ru(s) 1.73 0.52 0.10; Ru(s) 0.03 -1.84 0.11; Ru(s) -3.33 0.58 0.11; Ru(s) -1.62 2.92 0.12"}}, "run_times": ["a search for a fragment's poses with the learned potential PET-MAD (70 atoms): 199 s on 16 vCPUs (AMD EPYC).", "a search for a step's saddles with the learned potential PET-MAD (70 atoms): 382 s on 16 vCPUs (Intel Xeon).", "rev-vdW-DF2 search for a saddle and its ends in our DFT code, with the learned potential PET-MAD choosing the steps, 2 runs (70 atoms): 253 to 453 s each on 16 vCPUs (AMD EPYC, Intel Xeon).", "rev-vdW-DF2 relaxation of a slab in our DFT code (64 atoms): 22 s on 16 vCPUs (AMD EPYC).", "rev-vdW-DF2 single point on a slab in our DFT code, with a search for lower electronic states, 3 runs (64 to 70 atoms): 40 to 566 s each on 16 vCPUs (AMD EPYC, Intel Xeon).", "r²SCAN+rVV10 single point on a slab in our DFT code, with a search for lower electronic states, 2 runs (64 to 70 atoms): 60 to 304 s each on 16 vCPUs (AMD EPYC, Intel Xeon).", "optB88-vdW single point on a slab in our DFT code, with a search for lower electronic states, 2 runs (64 to 70 atoms): 35 to 61 s each on 16 vCPUs (AMD EPYC, Intel Xeon).", "RPBE single point on a slab in our DFT code, with a search for lower electronic states, 2 runs (64 to 70 atoms): 22 to 71 s each on 16 vCPUs (Intel Xeon).", "searches for saddles and their ends with a learned potential, and not DFT (70 atoms): 24 s on one shared H100.", "rev-vdW-DF2 force constants of an adsorbate by finite differences in our DFT code (70 atoms): 671 s on 16 vCPUs (Intel Xeon)."]}